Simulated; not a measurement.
{"formula": "K2NpI4Cl2", "space_group": "C2/m", "property": "magnetic ordering temperature, exchange couplings and magnons", "method": {"name": "r²SCAN+U (U = 1 eV on Np) fit to collinear orders' energies, with a classical Monte Carlo", "program": "The DFT code and UppASD 6.0.2", "known_error": "Our tests had too few crystals with such spins to give its error."}, "notes": ["These values belong to the calculated collinear order, which may well not be the real one, and another order would have others.", "The couplings are from the energies of collinear orders, with the relaxed crystal held. 14 runs were made, in cells of up to 36 atoms. The k-meshes have 9 to 18 points.", "The Curie–Weiss temperature is much rougher than an ordering temperature, and can have the wrong sign where couplings compete.", "With the same couplings, quantum spins S would have mean-field and Curie–Weiss temperatures (S + 1)/S times as large as these classical ones.", "With a U the couplings and magnons may still be too strong. Classical spins order too low, which can hide that in the temperature.", "The remaining notes are on the crystal's structure and ground state.", "The ground state's moments on neptunium are the spins alone, without the orbital moments that spin–orbit coupling brings. The real moments on neptunium, and their order, may be quite different, or they may vanish.", "r²SCAN+U can choose the wrong magnetic order, or give one to a crystal that really has none."], "caution": "Some of these results are doubtful; see the notes after them.", "values": {"neel_temperature_K": null}, "structure": {"cell": {"a": 13.295, "b": 8.372, "c": 8.226, "beta": 127.1}, "sites": [["K", "4i", 0.2468, 0, 0.7726], ["Np", "2a", 0, 0, 0], ["I", "8j", 0.0449, 0.2538, 0.2967], ["Cl", "4i", 0.2363, 0, 0.1505]], "relaxed_in": "r²SCAN+U (U = 1 eV on Np)", "starting_structure": "a calculated one from the Alexandria database"}, "ground_state": {"method": "r²SCAN+U", "program": "dft", "energy_above_hull_meV_per_atom": 52, "magnetic_order": "antiferromagnetic"}, "notes_on_the_results": {"notes": ["Because of the f moments of Np, none of the figures below is given as a value.", "They are fitted to E = −Σ J e·e over pairs of unit vectors, so a positive J favours parallel spins. There are 4 couplings, out to 8.4 Å, which take in those of longer bonds. The fit misses the energies by 0.00 meV per spin, where those energies span 1.1 meV per spin. The spins are Np 3.0 μB, by the orders' net moments. Spin–orbit coupling is left out, and the functional describes the f moments of Np badly, so what follows may be far from the truth.", "The chief couplings in meV, each with the first atom's number of such neighbours and how their spins lie: Np–Np −0.03 (4 at 7.86 Å, half opposed), +0.01 (4 at 7.96 Å, half opposed), −0.20 (2 at 8.23 Å, opposed), −0.34 (2 at 8.37 Å, opposed).", "All of one atom's couplings add up to: Np +1.07 meV. In such a sum each counts as positive where it favours this order. In the model, parallel spins lie 1.1 meV per spin above this order, with the structure held.", "Cooled in UppASD, the model ends in a spiral or canted state, under 0.01 meV per spin below this order. That gain is 0.2% of the cooled state's energy. In that state the Np–Np pairs at 7.86 Å that are parallel in this order have a mean cosine of +0.17, and the Np–Np pairs at 7.86 Å that are opposed in this order have a mean cosine of −0.24. The gain is under twice what the fit misses its own energies by, so it doesn't show which state is really lower.", "In a classical Monte Carlo (UppASD) the cooled state orders at 1.8 K, against 4.2 K in mean field. That state isn't the collinear order that was calculated, but is nearly level with it and has no net moment either. In one direction its order has next to no stiffness, since its layers or chains are hardly coupled or since couplings cancel, and a lone layer or chain of such spins never quite orders. So the Monte Carlo's figure is only an estimate: the temperature at which the order spreads across the finite sample that was simulated, or across one of its layers. Whether and where the real crystal orders would depend on its anisotropy and on quantum fluctuations, which are left out. The Curie–Weiss temperature is −4.5 K for these classical spins.", "The remaining notes are on the crystal's structure and ground state.", "The spins lie 7.9 Å or more apart and hardly couple, so they would be paramagnetic at all but the lowest temperatures."]}, "run_times": {"this_property": ["r²SCAN+U single point, 8 runs (spin-polarised): from 35 s (18 atoms, 18 k-points) to 2.5 min (36 atoms, 12 k-points) on 16 vCPUs (Intel Xeon), summing to 9.9 min.", "r²SCAN+U single point, 6 runs (18 atoms, 18 k-points, spin-polarised): 75 s to 2.1 min each on 4 vCPUs (Intel Xeon), summing to 11 min.", "UppASD, classical Heisenberg Monte Carlo temperature scan with the model's ground state and spin waves (2 spins and 12 couplings per cell, supercells of some thousands of spins): 92 s on 16 vCPUs (AMD EPYC).", "Together these used 3.8 vCPU-hours."]}}